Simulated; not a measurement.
{"formula": "Rb2HgTe2", "space_group": "Ibam", "property": "relaxed structure and formation energy", "method": {"name": "r²SCAN+rVV10", "program": "dft"}, "notes": ["A learned potential took the relaxation's first steps, and DFT finished it. No distortion of lower symmetry was looked for, except any that an order of spins or orbitals brings, so the crystal may be unstable against one.", "The values with spin–orbit coupling rest on a further run, with no atom moved. All the others leave it out.", "The hull is built from a list of measured and predicted phases of these elements, in the same method. Most of those were relaxed by a learned potential and then loosely by DFT, which in a few left the potential's cell as it was.", "The formation energy is relative to bcc Rb, solid Hg and trigonal Te.", "Our list of phases has no other structure of this formula, so none was compared.", "The gap in r²SCAN+rVV10 is typically 20 to 30% too narrow, by our tests.", "With spin–orbit coupling a gap in r²SCAN+rVV10 is usually too narrow, so it needn't be nearer the real one than the gap without."], "structure": {"cell": {"a": 7.546, "b": 14.697, "c": 7.384}, "sites": [["Rb", "8j", 0.1886, 0.3602, 0], ["Hg", "4a", 0, 0, 0.25], ["Te", "8j", 0.2011, 0.1102, 0]], "relaxed_in": "r²SCAN+rVV10", "before_relaxation": {"source": "a calculated one, made by putting other elements into a structure from the Materials Project or the Crystallography Open Database and relaxing it with the learned potential PET-OMat", "space_group": "Ibam", "cell": {"a": 7.706, "b": 14.862, "c": 7.663}, "sites": [["Rb", "8j", 0.1854, 0.3602, 0], ["Hg", "4a", 0, 0, 0.25], ["Te", "8j", 0.1965, 0.1084, 0]]}}, "values": {"formation_energy_eV_per_atom": -0.903, "energy_above_hull_meV_per_atom": 0, "cohesive_energy_eV_per_atom": 2.39, "band_gap_eV": 1.53, "gap_is_direct": false, "least_direct_gap_eV": 1.67, "density_g_per_cm3": 5.08, "volume_Å3_per_atom": 40.94, "magnetic_order": "none", "formation_energy_with_spin_orbit_eV_per_atom": -0.909, "band_gap_with_spin_orbit_eV": 1.32, "least_direct_gap_with_spin_orbit_eV": 1.51, "dimensions_of_bonding": 3, "is_polar": false, "nearest_neighbours_Å": {"Hg–Te": 2.89, "Rb–Hg": 3.63}, "neighbours": {"Rb": "2 Hg at 3.63 Å and 6 Te at 3.68 to 3.89 Å [RbTe₆ octahedron, angles 71 to 102°]", "Hg": "4 Te at 2.89 Å and 4 Rb at 3.63 Å [HgTe₄ tetrahedron, angles 101 to 117°]", "Te": "2 Hg at 2.89 Å (79° apart) and 6 Rb at 3.68 to 3.89 Å"}, "shortest_distances_of_other_pairs_Å": {"Hg–Hg": 3.69}, "lowest_mixture_of_other_formulas": [{"formula": "Rb6HgTe4", "space_group": "P6_3mc", "share_of_atoms": 0.55, "formation_energy_eV_per_atom": -1.086, "structure_is_by_analogy": true}, {"formula": "Rb2Hg3Te4", "space_group": "Pbcn", "share_of_atoms": 0.45, "formation_energy_eV_per_atom": -0.601, "structure_is_from": "the Materials Project"}], "energy_above_that_mixture_meV_per_atom": -36}, "notes_on_the_results": {"notes": ["Through its 4 Te, Hg shares edges with 2 Hg. That count leaves out Rb.", "The relaxed crystal is itself among the listed phases, one from OQMD.", "No moments survive from a start with parallel spins.", "The band gap is indirect, from Γ to the zone-boundary point k = (0, 1, 0). The least direct gap lies at the zone-boundary point k = (0, 1, 0). Here k is in the reciprocal axes of the conventional cell."], "on_the_method": {"known_error": "On compounds with a large volume per atom in our tests, it missed measured formation enthalpies by 0.06 eV per atom and volumes by 1.7% on average. Its competing phases and elements may have used any of our builds. Put on one zero, their energies agreed within 0.13 meV per atom in nine of ten, but about one magnetic run in fifty ended in another state."}}, "run_times": {"relaxation_and_ground_state": ["The learned potential PET-MAD, first guess at the structure, which DFT may not use (10 atoms): 13 s on 4 vCPUs (AMD EPYC).", "r²SCAN+rVV10 single point, 2 runs (10 atoms): 8 s (16 k-points) and 10 s (3×3×3 k-mesh, spin-polarised) on 4 vCPUs (AMD EPYC).", "r²SCAN+rVV10 relaxation (10 atoms, 3×3×3 k-mesh, 6 steps): 23 s on 4 vCPUs (AMD EPYC).", "r²SCAN+rVV10 relaxation (10 atoms, 96 k-points, 2 steps): 6 s on 16 vCPUs (AMD EPYC).", "r²SCAN+rVV10 single point with band energies, 2 runs (10 atoms, 3×3×3 k-mesh): 15 s (bands at 8 k-points) and 21 s (bands at 30 k-points) on 4 vCPUs (AMD EPYC).", "r²SCAN+rVV10+SOC single point with band energies, 2 runs (10 atoms, 16 k-points): 12 s (bands at 11 k-points) and 28 s (with a search for the band edges over many further k-points) on 16 vCPUs.", "Together these used 18 vCPU-minutes."]}}